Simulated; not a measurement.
{"formula": "La4Co2Pd", "space_group": "I-42d", "property": "optical response and colour of a metal", "method": {"name": "r²SCAN", "program": "dft", "known_error": "In our tests on 21 metals, its reflectance near 633 nm missed the measured one by 4 percentage points in the median, but by 19 to 28 in copper, TiN and AuAl₂, and in an earlier test by 38 in VN."}, "notes": ["The spectrum is that of independent particles, without local fields or spin–orbit coupling. The free electrons' damping isn't calculated, but taken as 0.1 eV. The transitions between bands are smeared by 0.1 eV, and their lifetimes, which would smooth peaks and dips, are left out.", "A reflectance is a flat surface's at normal incidence, and the colour is that of its mirror reflection in daylight. They and ε are means over polarisations. The film is free-standing and has that mean ε, and the sunlight is AM1.5G. The sphere is far smaller than the wavelength, and a value for a range is a mean over photon energy.", "r²SCAN misplaces the f levels of La, so the transitions from or to them are unreliable.", "The lowest plasmon is taken as the first energy at which ε₁ rises through zero with an ε₂ under 2, or under 5 if that zero is sharp. The strongest peak of energy loss can lie far higher. Over 8 eV ε₁ often grazes zero, so the plasmon can be many eV wide, and another zero could have counted. Its energy hasn't been tested against measurement.", "The remaining notes are on the crystal's structure and ground state.", "r²SCAN puts the magnetic metals Cr, Fe and Co too low in energy beside many of their compounds, so one that has been made can seem unstable, most of all where that element is among its competing phases."], "values": {"unscreened_plasma_energy_of_free_electrons_eV": 1.48, "least_unscreened_plasma_energy_over_polarisations_eV": 1.26, "polarisation_of_plasmon_and_onset": "across c", "lowest_plasmon_eV": 10.33, "interband_onset_eV": null, "reflectance_percent": {"450 nm": 57, "550 nm": 61, "633 nm": 61, "650 nm": 62}, "permittivity_at_633_nm": {"ε1": -4.0, "ε2": 28}, "interband_ε2": {"0.5 eV": 85, "0.75 eV": 55, "1 eV": 40, "1.25 eV": 39, "1.5 eV": 35, "2 eV": 27, "3 eV": 14, "5 eV": 6.0}, "plasmonic_quality_−ε1/ε2_at_633_nm": 0.14, "colour_CIELAB": {"L*": 82, "a*": 0, "b*": 3, "C*": 3}, "sunlight_absorbed_by_an_opaque_piece_percent": 39, "daylight_through_a_10_nm_film_percent": 19, "width_of_hyperbolic_range_eV": 0.0, "absorption_of_a_small_sphere_in_water_um2_per_um3": {"400 to 700 nm": 14, "700 to 1350 nm": 3.7}, "mean_interband_ε2_from_800_to_2500_nm": 47}, "structure": {"cell": {"a": 9.128, "c": 8.424}, "sites": [["La", "16e", 0.0566, 0.1936, 0.3363], ["Co", "8d", 0.3708, 0.25, 0.125], ["Pd", "4a", 0, 0, 0]], "relaxed_in": "r²SCAN", "starting_structure": "a calculated one from the Alexandria database"}, "ground_state": {"method": "r²SCAN", "program": "dft", "energy_above_hull_meV_per_atom": 117, "magnetic_order": "none"}, "notes_on_the_results": {"notes": ["The free electrons' plasma energy is 1.48 eV (1.6 across c and 1.3 along c). The plasmon is given for light polarised across c, where the crystal conducts best. That polarisation's ε₁ first rises through zero at 0.89 eV, but with an ε₂ of 44 that is too damped to count as a plasmon. The lowest zero that is sharp, or has little loss, is the plasmon at 10.33 eV.", "For light polarised across c, the ε₂ of the transitions between bands is already over 1 at 0.3 eV, the lowest energy that is looked at, so no onset is given. A clear window, in which it stays under 1 just above the plasmon, is looked for only where the plasmon lies under 5 eV.", "At 633 nm, depending on the polarisation, it reflects 59% across c and 65% along c, a contrast of 6 points.", "The absorption of a small sphere of it in water has no strong, clear peak between 0.5 and 5 eV, but rises to 90 μm² per μm³ by 5 eV. The sphere's plasmon needs ε₁ near −3.5 and a small ε₂.", "From 1.29 eV to 1.80 eV, ε₁ is negative for one polarisation and positive for another, and that is the widest of several such stretches. But to count as hyperbolic it has to be larger in size than ε₂ in both, and no such range is 0.05 eV wide. Within that stretch it comes nearest at 1.72 eV, where ε is −3.4 + 28i across c and 5.6 + 47i along c."]}, "run_times": {"this_property": ["r²SCAN single point with independent-particle optics (14 atoms, 192 k-points, 321 bands, k·p interpolation between the k-points): 5.2 min on 4 vCPUs (AMD EPYC)."]}}